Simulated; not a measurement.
{"formula": "Ca[B(OH)4]2", "space_group": "P-1", "property": "band gap", "method": {"name": "HSE06, without phonons or spin–orbit coupling, but for the values that name the coupling", "program": "dft"}, "notes": ["Coordinates of k are in the reciprocal axes of the conventional cell."], "values": {"band_gap_eV": 7.26, "gap_type": "indirect", "valence_top_at": "zone-boundary point k = (0, 0, 0.5)", "conduction_bottom_at": "Γ", "least_direct_gap_eV": 7.36, "least_direct_gap_at": "Γ", "band_gap_with_spin_orbit_eV": 7.26}, "structure": {"cell": {"a": 5.599, "b": 7.79, "c": 7.701, "alpha": 64.79, "beta": 71.62, "gamma": 71.89}, "sites": [["Ca", "2i", 0.1733, 0.2408, 0.3069], ["H", "2i", -0.0681, 0.869, 1.0111], ["H", "2i", 0.1359, 0.7931, 0.2905], ["H", "2i", 0.1235, 0.3789, 0.7049], ["H", "2i", 0.3446, 0.4522, 0.4564], ["H", "2i", 0.195, 0.5909, 0.9647], ["H", "2i", 0.3647, 0.801, 0.578], ["H", "2i", 0.4449, 0.0635, 0.7891], ["H", "2i", 0.4347, 0.821, 0.0519], ["B", "2i", 0.1723, 0.9752, 0.7368], ["B", "2i", 0.3933, 0.4425, 0.7871], ["O", "2i", 0.0071, 0.1477, 0.1138], ["O", "2i", 0.0537, 0.1833, 0.6773], ["O", "2i", 0.1897, 0.4934, 0.6744], ["O", "2i", 0.2297, 0.9193, 0.5655], ["O", "2i", 0.2835, 0.4588, 0.9772], ["O", "2i", 0.4036, 0.9412, 0.8084], ["O", "2i", 0.4304, 0.42, 0.3378], ["O", "2i", 0.467, 0.7582, 0.1858]], "relaxed_in": "r²SCAN+rVV10", "starting_structure": "a calculated one from the Materials Project"}, "ground_state": {"method": "r²SCAN+rVV10", "program": "dft", "energy_above_hull_meV_per_atom": 4, "band_gap_eV": 5.87, "magnetic_order": "none"}, "notes_on_the_results": {"notes": ["Spin–orbit coupling doesn't change the gap in r²SCAN on this structure, and so is taken not to change HSE06's."], "on_the_method": {"known_error": "In our tests on 19 crystals other than halides to which it gave over 6 eV, HSE06 missed the measured gap, mostly an edge of absorption, by 0.65 eV on average, and was usually too narrow."}}, "run_times": {"this_property": ["HSE06 single point with band energies (38 atoms, 24 k-points, bands at 4 k-points): 26 s on 16 vCPUs (AMD EPYC).", "r²SCAN single point, 2 runs (38 atoms): 5 s (36 k-points) and 16 s (160 k-points) on 16 vCPUs (AMD EPYC).", "r²SCAN single point with band energies, 2 runs (38 atoms, 36 k-points): 9 s (bands at 37 k-points) and 17 s (bands at 143 k-points) on 16 vCPUs (AMD EPYC).", "r²SCAN+SOC single point with band energies (38 atoms, 36 k-points, with a search for the band edges over many further k-points): 16 s on 16 vCPUs (AMD EPYC).", "Together these used 24 vCPU-minutes.", "Of these, the runs added for a study of the band edges with spin–orbit coupling (methods run: r²SCAN, r²SCAN+SOC) used 17 vCPU-minutes.", "A calculation may also rest on runs that weren't added for it."]}}